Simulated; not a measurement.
{"formula": "YTiGa", "space_group": "P4/nmm", "property": "orbital make-up of the electronic states", "method": {"name": "r²SCAN, with Löwdin's projections of the states", "program": "our DFT code", "known_error": "In our tests on 61 crystals, our DFT code and VASP agreed within 0.05 eV on a centre and 1 point on a share nine times in ten, but another choice of orbitals often changes a share by 10 to 60% of itself, and typically moves a centre by 0.1 eV, or by 0.3 for an early metal's d and 0.7 for a metal's p."}, "notes": ["Our DFT code projects the states on free atoms' orbitals, made orthogonal by Löwdin's method, and our own script averages over energy, so counts and shares are approximate.", "The remaining notes are on the crystal's structure and ground state.", "r²SCAN can give a metal moments that are too large, or that the real one lacks, and can choose the wrong order."], "caution": "The crystal's structure or ground state is in some doubt; see the notes after the results.", "structure": {"origin_choice": 2, "cell": {"a": 4.109, "c": 7.755}, "sites": [["Y", "2c", 0.25, 0.25, 0.3519], ["Ti", "2a", 0.75, 0.25, 0], ["Ga", "2c", 0.25, 0.25, 0.7616]], "relaxed_in": "r²SCAN", "starting_structure": "a calculated one from the Alexandria database"}, "values": {"filled_shells": null, "shares_at_the_fermi_level_percent": null}, "ground_state": {"method": "r²SCAN", "program": "our DFT code", "energy_above_hull_meV_per_atom": 17, "magnetic_order": "ferromagnetic", "kind_of_order_is_decided_in_this_method": false}, "notes_on_the_results": {"notes": ["A run for this analysis departs from the ground state's: a moment differs by 0.65 μB. So one of the two isn't converged, or they are in different states. For that reason its figures, which follow, don't count as the crystal's values. Filled states per atom, of the shells that this analysis covers, with their centre, and in brackets their mean energies around the 10% and the 90% mark: Y 4d, 1.9 electrons at −1.45 eV (−5.14 to −0.18); Ti 3d, 2.8 electrons at −1.00 eV (−3.11 to −0.18); Ga 4s, 1.2 electrons at −6.30 eV (−7.11 to −4.26); Ga 4p, 2.7 electrons at −1.63 eV (−3.18 to −0.48). Energies are from the Fermi level, and states are counted down to −17 eV. A shell may have gaps between its marks, and a little weight in a distant band can pull either one far out. The d shell of Y is wide enough to take in part of its neighbours' states, so its count can be too high.", "A run for this analysis departs from the ground state's: a moment differs by 0.65 μB. So one of the two isn't converged, or they are in different states. For that reason its figures, which follow, don't count as the crystal's values. States at the Fermi level, per eV and per atom of each element: Y 4d 0.645, Ti 3d 0.808, Ga 4s 0.012 and Ga 4p 0.250. So the states there are 35% Y 4d, 44% Ti 3d, 1% Ga 4s, 14% Ga 4p and 6% in other orbitals. The d shell of Y is wide enough to take in part of its neighbours' states, so its share can be too high. All the states, of both spins, per eV and atom: 0.611 at the Fermi level. Below it they average 1.213 over 0.3 eV and 1.142 over 1.5 eV, and above it 0.820 and 0.781. Within 1.5 eV of the Fermi level, and averaged over about 0.1 eV, that density is highest (1.58) at −1.05 eV, and stays above half of that from −1.33 to −0.03 eV. It is lowest (0.57) at +1.35 eV.", "The remaining notes are on the crystal's structure and ground state.", "The magnetic order is undecided, since the lowest states are too close to rank with confidence."]}, "run_times": {"this_property": ["Our DFT code, r²SCAN single point with density of states, 4 runs (6 atoms, 2,304-point k-mesh for the density of states, spin-polarised): from 20 s (405 k-points) to 40 s (1,183 k-points) on 16 vCPUs (AMD EPYC), summing to 2.0 min."]}}